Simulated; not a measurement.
{"formula": "Hf2Au3", "space_group": "I4/mmm", "property": "Bader charges", "method": {"name": "r²SCAN, with Bader's analysis of the density", "program": "our DFT code", "known_error": "In our tests on over 100 crystals, our DFT code's and VASP's mean charges of an element differed by 0.01 e in the median, and by about 0.3 e at most, in perchlorates, where our DFT code's match a calculation with all the electrons."}, "notes": ["Sites are numbered by element in the order of the structure's list, and are given only where an element's atoms differ by 0.05 e or more.", "A Bader charge is not an oxidation state: in a salt it's usually smaller, and in an alloy it also counts how the atoms share the space.", "Our own script averages the atoms' charges, and gives any maximum of the density on a bond between two like atoms of a non-metal or metalloid to those atoms.", "Electrons between the atoms, as in an electride, count as an atom's unless the density has a maximum there.", "The values leave out spin–orbit coupling."], "values": {"mean_charges_e": {"Hf": 1.77, "Au": -1.18}, "charges_of_unlike_sites_e": {"Au1": -1.52, "Au2": -1.01}, "mean_basin_volumes_Å3": {"Hf": 13.7, "Au": 22.3}}, "structure": {"cell": {"a": 3.498, "c": 15.388}, "sites": [["Hf", "4e", 0, 0, 0.3931], ["Au", "2a", 0, 0, 0], ["Au", "4e", 0, 0, 0.1995]], "relaxed_in": "r²SCAN", "starting_structure": "a calculated one from the Alexandria database"}, "ground_state": {"method": "r²SCAN", "program": "our DFT code", "energy_above_hull_meV_per_atom": 63, "magnetic_order": "none"}, "run_times": {"this_property": ["Our DFT code, r²SCAN single point with Bader charges (5 atoms, 1,125 k-points): 31 s on 4 vCPUs (Intel Xeon)."]}}